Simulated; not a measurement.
{"formula": "Sr3GeO", "space_group": "Pm-3m", "property": "relaxed structure and formation energy", "method": {"name": "r²SCAN+rVV10", "program": "dft", "known_error": "On compounds with a large volume per atom in our tests, it missed measured formation enthalpies by 0.06 eV per atom and volumes by 1.7% on average. Its competing phases and elements may have used one too. Put on one zero, their energies agreed within 0.13 meV per atom in nine of ten, but about one magnetic run in fifty ended in another state."}, "notes": ["A learned potential took the relaxation's first steps, and DFT finished it. No distortion of lower symmetry was looked for, except any that an order of spins or orbitals brings, so the crystal may be unstable against one.", "The hull is built from a list of measured and predicted phases of these elements, in the same method. Most of those were relaxed by a learned potential and then loosely by DFT, which in a few left the potential's cell as it was."], "caution": "Some of these results are doubtful; see the notes after them.", "values": {"formation_energy_eV_per_atom": -1.625, "energy_above_hull_meV_per_atom": 13, "cohesive_energy_eV_per_atom": 4.17, "band_gap_eV": 0.07, "gap_is_direct": true, "least_direct_gap_eV": 0.07, "density_g_per_cm3": 4.61, "volume_Å3_per_atom": 25.33, "magnetic_order": "none", "dimensions_of_bonding": 3, "is_polar": false, "nearest_neighbours_Å": {"Sr–O": 2.51, "Sr–Ge": 3.55}, "neighbours": {"Sr": "2 O at 2.51 Å (180° apart), 8 Sr at 3.55 Å and 4 Ge at 3.55 Å", "Ge": "12 Sr at 3.55 Å [cuboctahedron]", "O": "6 Sr at 2.51 Å [OSr₆ octahedron]"}, "lowest_mixture_of_other_formulas": [{"formula": "Sr2Ge", "space_group": "Pnma", "share_of_atoms": 0.6, "formation_energy_eV_per_atom": -0.665, "structure_is_from": "the Materials Project"}, {"formula": "SrO", "space_group": "Fm-3m", "share_of_atoms": 0.4, "formation_energy_eV_per_atom": -3.043, "structure_is_from": "the Materials Project"}], "energy_above_that_mixture_meV_per_atom": -9}, "measured": ["Measured on Sr3GeO (Pnma): volume 25.73 Å³/atom (diffraction)."], "structure": {"cell": {"a": 5.022}, "sites": [["Sr", "3c", 0, 0.5, 0.5], ["Ge", "1a", 0, 0, 0], ["O", "1b", 0.5, 0.5, 0.5]], "relaxed_in": "r²SCAN+rVV10", "before_relaxation": {"source": "a calculated one from the Open Quantum Materials Database", "space_group": "Pm-3m", "cell": {"a": 5.067}, "sites": [["Sr", "3c", 0, 0.5, 0.5], ["Ge", "1a", 0, 0, 0], ["O", "1b", 0.5, 0.5, 0.5]]}}, "notes_on_the_results": {"notes": ["With a gap as narrow as this crystal's, r²SCAN+rVV10 can put the wrong valley lowest, as it does in Ge.", "The formation energy is relative to fcc Sr (ferromagnetic in r²SCAN+rVV10, unlike the real metal; the moments lower it by about 8 meV per atom), diamond Ge and O₂ molecules.", "The crystal lies 13 meV per atom above another structure of this formula, a measured one (COD 1535973) in space group Pnma. That structure has a formation energy of −1.638 eV per atom and 25.4 Å³ per atom, and is listed with 20 atoms in its primitive cell. On its own mesh of k-points, that structure's gap is 0.6 eV in r²SCAN+rVV10 (a full calculation, which looks between those k-points, may find it up to 1 eV narrower, or closed).", "The relaxed crystal is itself among the listed phases, one built by analogy with a form of Sr₃SnO.", "No moments survive from a start with parallel spins.", "The band gap is direct, at Γ.", "In r²SCAN+rVV10, a gap as narrow as this crystal's is often half the real one, or less."]}, "run_times": {"relaxation_and_ground_state": ["The learned potential PET-MAD, first guess at the structure, which DFT may not use (5 atoms): 11 s on 4 vCPUs (Intel Xeon).", "r²SCAN+rVV10 single point, 4 runs (5 atoms): from 6 s (256 k-points, light settings) to 8 s (256 k-points, spin-polarised, light settings) on 4 vCPUs (AMD EPYC), summing to 28 s.", "r²SCAN+rVV10 relaxation (5 atoms, 500 k-points, 5 steps): 8 s on 4 vCPUs (AMD EPYC).", "r²SCAN+rVV10 single point with band energies, 4 runs (5 atoms, 500 k-points): from 6 s (bands at 3 k-points) to 10 s (bands at 100 k-points) on 4 vCPUs (AMD EPYC), summing to 30 s.", "Together these used 5.1 vCPU-minutes."]}}